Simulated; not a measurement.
{"formula": "La2YScSe6", "space_group": "P2_1/c", "property": "lattice thermal conductivity", "of": {"temperature_K": 300}, "method": {"name": "the phonons' Boltzmann equation with three-phonon, four-phonon and isotope scattering, and wave-like tunnelling between branches, on forces from r²SCAN+rVV10", "program": "The DFT code, phono3py 4.13 and FourPhonon 1.3, with our own scripts for the force constants", "known_error": "In our test of r²SCAN near 300 K on 44 crystals that are bonded in three dimensions, it lay typically 13% above single crystals' measured values and 50% above polycrystals', and one in ten was off by a factor of 2."}, "notes": ["La and Y are ordered here on sites with like surroundings, over which a real sample may mix them at random. The conductivity is the ordered model's. Scattering by disorder is left out, so the disordered alloy's may be several times lower, above all where it mixes unlike masses.", "The conductivity is a mean over directions, for the perfect lattice as it is at 0 K, whether or not that survives to this temperature.", "The force constants were fitted to the forces in 70 randomly displaced supercells, with Born charges found by perturbation theory with r²SCAN.", "The strongest bonds set the cubic forces' share, which says little of a loosely held atom.", "The carriers' medians are weighted by the heat that each mode carries, and that of the free path needn't be the product of the other two. These medians follow whichever modes still carry the heat, so more scattering can raise them.", "Branches are counted from the lowest at each wavevector.", "The phonons' mesh has 315 wavevectors, and a listed mode's share of the heat is that of all its equivalent wavevectors together. The modes nearest Γ also stand for the longer waves that the mesh misses, so their shares, and those of the lowest frequencies, depend on the mesh.", "Tunnelling between branches is in the conductivity, and is left out of the shares of the heat and of the medians.", "An element's sites are numbered in the order in which the structure lists them.", "Wavevectors q are in the reciprocal axes of the conventional cell.", "The remaining notes are on the crystal's structure and ground state.", "The gap in r²SCAN+rVV10 is typically 20 to 30% too narrow, by our tests."], "structure": {"cell": {"a": 6.877, "b": 7.649, "c": 12.235, "beta": 123.53}, "sites": [["La", "4e", 0.2924, 0.1023, 0.752], ["Y", "2a", 0, 0, 0], ["Sc", "2d", 0.5, 0, 0.5], ["Se", "4e", 0.1214, 0.041, 0.2575], ["Se", "4e", 0.2432, 0.6792, 0.0643], ["Se", "4e", 0.3993, 0.1901, 0.0654]], "relaxed_in": "r²SCAN+rVV10", "starting_structure": "a calculated one from the Alexandria database"}, "values": {"conductivity_W_per_m_K": 1.4, "conductivity_by_axis_W_per_m_K": {"a": 1.2, "b": 1.6, "c": 1.3}, "principal_conductivities_W_per_m_K": [1.2, 1.4, 1.6], "isotopically_pure_conductivity_W_per_m_K": 1.4, "conductivity_in_100_nm_grains_W_per_m_K": 1.1, "conductivity_by_axis_within_one_100_nm_grain_W_per_m_K": {"a": 0.97, "b": 1.3, "c": 1.1}, "frequency_below_which_heat_is_carried_in_100_nm_grains_cm-1": {"50%": 55, "90%": 173}, "percent_of_heat_by_the_lowest_three_branches_in_100_nm_grains": 38, "lattice_thermal_diffusivity_mm2_per_s": 0.94, "isochoric_heat_capacity_MJ_per_m3_K": 1.48, "heat_carriers": {"median_free_path_nm": 8.9, "median_speed_km_per_s": 1.6, "median_lifetime_ps": 6.2, "percent_of_heat_capacity_that_carries_half_the_heat": 1.3}, "frequency_below_which_heat_is_carried_cm-1": {"50%": 41, "90%": 159}, "percent_of_heat_by_frequency_cm-1": {"0 to 20": 18, "20 to 40": 31, "40 to 60": 14, "60 to 80": 7, "80 to 100": 7, "100 to 120": 6, "120 to 140": 4, "140 to 160": 3, "160 to 180": 3, "180 to 200": 3, "over 200": 4}, "percent_of_heat_by_branch": {"1": 16, "2": 18, "3": 15, "4": 7, "5": 2, "6": 2, "7 to 60": 39}, "modes_that_carry_the_most_heat": [{"branch": 3, "at": "q = (0, 1/7, 0)", "equivalent_wavevectors": 2, "frequency_cm-1": 30, "speed_km_per_s": 4.7, "lifetime_ps": 30, "percent_of_heat": 5.4}, {"branch": 3, "at": "q = (1/9, 0, 0)", "equivalent_wavevectors": 2, "frequency_cm-1": 24, "speed_km_per_s": 3.5, "lifetime_ps": 26, "percent_of_heat": 2.5}, {"branch": 4, "at": "q = (0, 1/7, 1/5)", "equivalent_wavevectors": 4, "frequency_cm-1": 41, "speed_km_per_s": 3.9, "lifetime_ps": 11, "percent_of_heat": 2.3}, {"branch": 2, "at": "q = (0, 1/7, 0)", "equivalent_wavevectors": 2, "frequency_cm-1": 17, "speed_km_per_s": 2.6, "lifetime_ps": 38, "percent_of_heat": 2.1}, {"branch": 1, "at": "q = (1/9, 0, 0)", "equivalent_wavevectors": 2, "frequency_cm-1": 13, "speed_km_per_s": 2.0, "lifetime_ps": 66, "percent_of_heat": 2.0}, {"branch": 1, "at": "q = (1/9, 0, −1/5)", "equivalent_wavevectors": 2, "frequency_cm-1": 13, "speed_km_per_s": 2.0, "lifetime_ps": 57, "percent_of_heat": 1.8}, {"branch": 2, "at": "q = (0, 0, 1/5)", "equivalent_wavevectors": 2, "frequency_cm-1": 17, "speed_km_per_s": 2.6, "lifetime_ps": 33, "percent_of_heat": 1.7}, {"branch": 1, "at": "q = (1/9, 1/7, −1/5)", "equivalent_wavevectors": 4, "frequency_cm-1": 19, "speed_km_per_s": 2.0, "lifetime_ps": 31, "percent_of_heat": 1.7}], "heat_capacity_weighted_anharmonic_linewidth_percent_of_frequency": 2.0, "cubic_forces_at_classical_thermal_displacements_percent_of_harmonic": 19, "four_phonon_percent_of_heat_carrying_phonons_scattering": 14, "tunnelling_percent_of_conductivity": 18}, "ground_state": {"method": "r²SCAN+rVV10", "program": "dft", "energy_above_hull_meV_per_atom": 15, "magnetic_order": "none"}, "notes_on_the_results": {"notes": ["The direction of the lowest principal value lies 3° from a.", "The conductivity would be 15% higher without four-phonon scattering, and unchanged in the relaxation-time approximation.", "Our own correction for the longest sound waves, which phono3py's mesh samples poorly, gives 12% of the conductivity.", "The grains' walls are taken to scatter every phonon. The conductivity in grains includes 0.26 W/(m K) of tunnelling, which was calculated again with the walls' scattering added to the modes' widths. The values by axis within one grain include tunnelling.", "Tunnelling isn't calculated again for the mean values without four-phonon scattering and with one isotope of each element, but is held at 0.26 W/(m K).", "By the fitted force constants, the lowest optical mode at Γ is 34 cm⁻¹, with 55% of its kinetic energy on Se (27% on Se2 and 23% on Se3) and 32% on La; and the lowest mode of the waves that double the cell, at q = (0, 0, 1/2), is 29 cm⁻¹, moving the atoms mostly along a, with 52% of its kinetic energy on Se (20% on Se2 and 18% on Se3), 34% on La and 10% on Y. Under 40 cm⁻¹ the fit can be off by tens of cm⁻¹, and can hide a weak instability. A mode can be low because its atoms are heavy, so these shares needn't show which atom is held most loosely.", "A separate calculation of its harmonic spectrum, by frozen waves, found no imaginary mode at its own wavevectors."]}, "run_times": {"this_property": ["Drawing of randomly displaced supercells: 1 s on 4 vCPUs (Intel Xeon).", "r²SCAN+rVV10 single point, 74 runs: from 11 s (60 atoms, 4 k-points) to 2.4 min (100 atoms, 9 k-points) on 16 vCPUs, summing to 49 min.", "r²SCAN DFPT permittivity and Born charges with their ground state (20 atoms, 36 k-points, further k-points of its own for the field's response): 2.9 min on 16 vCPUs (Intel Xeon).", "phono3py and FourPhonon, phonon Boltzmann transport with three-phonon scattering and randomly sampled four-phonon processes, after a fit of force constants to given forces (20 atoms, 315 three-phonon q-points): 5.3 min on 16 vCPUs (AMD EPYC).", "Together these used 15 vCPU-hours."]}}